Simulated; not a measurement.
{"formula": "K2CeSe3", "space_group": "C2/m", "property": "relaxed structure and formation energy", "method": {"name": "r²SCAN+rVV10", "program": "dft", "known_error": "On compounds with a large volume per atom in our tests, it missed measured formation enthalpies by 0.06 eV per atom and volumes by 1.7% on average. Its competing phases and elements may have used any of our builds. Put on one zero, their energies agreed within 0.13 meV per atom in nine of ten, but about one magnetic run in fifty ended in another state."}, "notes": ["A learned potential took the relaxation's first steps, and DFT finished it. No distortion of lower symmetry was looked for, except any that an order of spins or orbitals brings, so the crystal may be unstable against one.", "The hull is built from a list of measured and predicted phases of these elements, in the same method. Most of those were relaxed by a learned potential and then loosely by DFT, which in a few left the potential's cell as it was.", "A label such as K1 counts that element's sites, in the structure's order.", "The formation energy is relative to bcc K, fcc Ce and trigonal Se.", "Our list of phases has no other structure of this formula, so none was compared.", "r²SCAN leaves the 4f electron of trivalent Ce at the Fermi level, which can make an insulator a metal. A partly filled 4f shell has several states in r²SCAN, and a calculation can end in one that is up to 0.1 eV per atom above the lowest.", "The gap in r²SCAN+rVV10 is typically 20 to 30% too narrow, by our tests."], "caution": "Some of these results are doubtful; see the notes after them.", "values": {"formation_energy_eV_per_atom": -1.742, "energy_above_hull_meV_per_atom": 0, "cohesive_energy_eV_per_atom": 4.12, "band_gap_eV": 1.27, "gap_is_direct": false, "least_direct_gap_eV": 1.3, "density_g_per_cm3": 4.07, "volume_Å3_per_atom": 30.94, "magnetic_order": "none", "dimensions_of_bonding": 3, "is_polar": false, "nearest_neighbours_Å": {"Ce–Se": 2.87, "K–Se": 3.15}, "neighbours": {"K1": "6 Se (2 at 3.15 and 4 at 3.42 Å) [KSe₆ octahedron, angles 78 to 102°]", "K2": "6 Se (2 at 3.19 and 4 at 3.22 Å) [KSe₆ octahedron, angles 82 to 98°]", "K3": "6 Se (2 at 3.20, 2 at 3.34 and 2 at 3.45 Å) [KSe₆ octahedron, angles 77 to 105°]", "Ce": "6 Se (2 at 2.87 and 4 at 2.88 Å) [CeSe₆ octahedron, angles 81 to 96°]", "Se1": "2 Ce at 2.88 Å and 4 K (1 at 3.15, 1 at 3.19 and 2 at 3.34 Å)", "Se2": "2 Ce at 2.87 and 2.88 Å (98° apart) and 4 K at 3.20 to 3.45 Å"}, "lowest_mixture_of_other_formulas": [{"formula": "KCeSe2", "space_group": "R-3m", "share_of_atoms": 0.667, "formation_energy_eV_per_atom": -2.028, "structure_is_by_analogy": true}, {"formula": "K2Se2", "space_group": "P-62m", "share_of_atoms": 0.333, "formation_energy_eV_per_atom": -1.11, "structure_is_from": "the Materials Project"}], "energy_above_that_mixture_meV_per_atom": -20}, "structure": {"cell": {"a": 7.567, "b": 13.09, "c": 7.915, "beta": 108.74}, "sites": [["K", "2a", 0, 0, 0], ["K", "2d", 0, 0.5, 0.5], ["K", "4g", 0, 0.345, 0], ["Ce", "4h", 0, 0.1678, 0.5], ["Se", "4i", 0.2027, 0, 0.7095], ["Se", "8j", 0.2429, 0.1848, 0.2868]], "relaxed_in": "r²SCAN+rVV10", "before_relaxation": {"source": "a calculated one, made by putting other elements into a structure from the Materials Project or the Crystallography Open Database and relaxing it with the learned potential PET-OMat", "space_group": "C2/m", "cell": {"a": 7.67, "b": 13.282, "c": 8.078, "beta": 108.85}, "sites": [["K", "2a", 0, 0, 0], ["K", "2d", 0, 0.5, 0.5], ["K", "4g", 0, 0.3442, 0], ["Ce", "4h", 0, 0.1676, 0.5], ["Se", "4i", 0.1985, 0, 0.7077], ["Se", "8j", 0.2419, 0.1869, 0.2908]]}}, "notes_on_the_results": {"notes": ["Through its 6 Se, Ce shares edges with 3 Ce. That count leaves out K.", "The relaxed crystal is itself among the listed phases, one from Alexandria.", "No moments survive from a start with parallel spins.", "The band gap is indirect, from the zone-boundary point k = (0, 1, 0.5) to the zone-boundary point k = (0, 0, 0.5). The least direct gap lies at the zone-boundary point k = (0, 1, 0.5). Here k is in the reciprocal axes of the conventional cell.", "Its Ce comes out tetravalent, with no moment, which is doubtful in a compound without N, O, F or Cl: in our tests Ce was trivalent in all 30 such compounds that had a gap and a measured structure, though most of their formulas ask for that. So the real crystal, if it exists, may have moments on Ce, and then a narrower gap or none, whatever the method's usual error."]}, "run_times": {"relaxation_and_ground_state": ["The learned potential PET-MAD, first guess at the structure, which DFT may not use (12 atoms): 16 s on 4 vCPUs (AMD EPYC).", "r²SCAN+rVV10 single point (12 atoms, 3×3×3 k-mesh, spin-polarised): 20 s on 4 vCPUs (AMD EPYC).", "r²SCAN+rVV10 single point (12 atoms, 96 k-points): 9 s on 16 vCPUs (AMD EPYC).", "r²SCAN+rVV10 relaxation (12 atoms, 3×3×3 k-mesh, 4 steps): 8 s on 16 vCPUs (AMD EPYC).", "r²SCAN+rVV10 single point with band energies, 2 runs (12 atoms, 3×3×3 k-mesh): 11 s (bands at 53 k-points) and 12 s (bands at 73 k-points) on 16 vCPUs (AMD EPYC).", "Together these used 13 vCPU-minutes."]}}